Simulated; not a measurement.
{"material": "amorphous Zr₆₀La₄₀ oxynitride with 30% N", "nominal_atomic_percent": {"La": 15.59, "N": 18.31, "O": 42.71, "Zr": 23.39}, "how_its_cells_were_made": "The learned potential PET-MAD-S 1.6 cooled 6 melts of about 100 atoms (starting temperature 3900 to 4300 K) at 85 to 95 K/ps, with its pressure corrected to DFT's, to 45% of their starting temperature, and then to 300 K in a few ps. VASP, in r²SCAN+rVV10 without spin, then relaxed each glass's atoms and volume at 0 K. Springs kept the hot anions from pairing. So fast a quench leaves more disorder than a real glass has, and the composition may really crystallise or unmix.", "cell": "Number 5 of 6. One cell's values scatter about the glass's.", "atoms_in_the_cell": {"La": 15, "N": 19, "O": 42, "Zr": 24}, "structure": {"method": "A learned potential's quench, last relaxed in r²SCAN+rVV10 by our DFT code.", "cubic_cell_side_angstrom": 11.515, "positions_angstrom": {"La": [[4.96, 4.91, 10.01], [1.26, 4.57, 10.6], [6.87, 7.73, 3.72], [8.21, 11.13, 9.72], [5.78, 10.39, 1.24], [10.52, 7.22, 4.76], [1.71, 7.2, 7.71], [10.43, 10.01, 7.23], [10.8, 2.16, 1.52], [8.09, 7.01, 7.52], [5.83, 2.1, 7.27], [8.76, 0.07, 3.72], [8.66, 3.91, 4.62], [8.64, 3.89, 10.12], [3.24, 9.21, 4.11]], "N": [[11.07, 9.37, 11.5], [2.83, 5.19, 8.89], [3.44, 5.58, 0.65], [9.09, 7.35, 0.32], [6.48, 1.16, 1.78], [6.3, 6.71, 0.97], [3.49, 1.92, 8.3], [2.88, 4.93, 3.73], [11.49, 5.33, 3.29], [5.22, 8.56, 10.86], [4.94, 11.13, 7.29], [5.94, 6.11, 5.49], [3.8, 2.36, 3.32], [1.31, 0.87, 10.62], [2.18, 11.44, 5.2], [2.81, 10.64, 8.99], [4.16, 2.7, 11.34], [0.31, 6.46, 0.44], [5.34, 0.11, 10.49]], "O": [[1.05, 5.11, 6.37], [0.35, 8.7, 8.99], [2.28, 9.24, 11.48], [8.99, 8.37, 9.18], [7.11, 6.13, 9.51], [10.54, 11.26, 9.37], [4.41, 3.87, 6.52], [0.63, 0.58, 7.48], [7.81, 9.62, 2.68], [3.08, 7.55, 5.76], [10.83, 2.93, 10.82], [9.23, 2.29, 3.23], [10.44, 11.35, 5.3], [6.69, 3.94, 0.04], [1.62, 3.67, 1.35], [4.37, 11.23, 3.19], [4.9, 8.52, 2.51], [6.69, 0.22, 4.94], [6.4, 2.98, 4.9], [6.28, 8.68, 7.81], [5.42, 8.93, 5.23], [7.76, 9.7, 11.47], [8.12, 1.65, 10.69], [10.8, 3.1, 5.64], [10.61, 8.23, 2.56], [10.79, 5.78, 9.01], [8.42, 5.89, 3.19], [9.89, 11.35, 1.7], [3.84, 7.95, 8.33], [0.81, 3.27, 8.49], [5.61, 4.39, 2.68], [9.73, 2.89, 8.26], [8.13, 11.02, 7.42], [2.37, 7.71, 2.36], [9.49, 5.49, 6.3], [1.93, 2.61, 5.87], [8.53, 8.43, 5.64], [9.2, 4.43, 1.02], [1.65, 10.5, 2.51], [0.76, 1.94, 3.56], [6.41, 3.23, 9.03], [0.15, 8.33, 6.22]], "Zr": [[11.37, 1.63, 9.33], [4.29, 7.49, 0.87], [7.16, 5.04, 1.61], [4.86, 7.52, 6.57], [0.32, 1.23, 5.58], [5.59, 1.41, 3.55], [3.38, 1.1, 10.2], [7.2, 7.69, 10.85], [1.78, 5.79, 2.12], [1.19, 4.03, 4.52], [4.85, 4.52, 4.66], [2.9, 0.22, 7.23], [1.02, 10.31, 10.18], [3.69, 3.6, 1.63], [0.98, 8.95, 1.44], [10.19, 6.1, 1.65], [6.54, 10.3, 6.4], [9.36, 9.4, 1.25], [10.61, 7.61, 10.35], [2.64, 3.69, 7.51], [4.64, 9.7, 9.13], [6.2, 1.88, 11.4], [10.84, 4.34, 7.4], [2.47, 0.71, 3.39]]}}, "density": {"method": "The volume that VASP's r²SCAN+rVV10 gave after the learned potential's quench.", "known_error": "It was 4% from the measured density (root mean square) in 45 oxide glasses and dense films.", "g_per_cm3": 5.67}, "thermal_conductivity": {"method": "Calculated by the harmonic theory of Allen and Feldman, in r²SCAN+rVV10 without spin, by our plane-wave PAW DFT code. That relaxed the cell's atoms again at its volume, to 0.003 eV/Å, and found its force constants by perturbation theory, at 500 eV and Γ. They were interpolated to 4×4×4 wavevectors, with the long-ranged forces of the Born charges. A mode's diffusivity sums its couplings to the others by the heat flux, and we gave that sum's delta function a Gaussian's standard deviation of 0.99 meV, which is four spacings of the lower half of the modes. The modes have Bose–Einstein statistics, and the structure is frozen at every temperature. Anharmonicity, the long free paths of sound waves, any electrons' heat and a film's interfaces are left out.", "known_error": "It usually reads low, and it failed its check on films. For about 55 bulk oxide glasses at room temperature, it gave a median 0.8 of the measured value, and 0.65 to 1.1 for eight in ten. About a quarter of those were measured as diffusivities, which we multiplied by our own heat capacities. For 19 oxide and nitride films the median was 0.8 too, but that range was 0.5 to 1.6, and it predicted the changes between one laboratory's films no better than assuming none. In–Zn and In–Ga–Zn oxides read 0.45 to 0.75, and no oxide of Hf or Zr could be checked. Other temperatures are nearly unchecked, and the cold values can be much lower still, as Si₃N₄'s was at 100 K.", "at_300_k_w_per_m_k": 0.784, "along_x_y_and_z_at_300_k_w_per_m_k": [0.781, 0.77, 0.801], "by_temperature_w_per_m_k": {"100 K": 0.416, "150 K": 0.564, "200 K": 0.667, "250 K": 0.736, "300 K": 0.784, "400 K": 0.842, "500 K": 0.873, "600 K": 0.891}}, "dielectric_response": {"method": "Perturbation theory in r²SCAN+rVV10 by our DFT code, on a shifted 2×2×2 mesh, with the ions' part from the harmonic modes at Γ. One soft mode can dominate that part in a cell.", "known_error": "These weren't themselves checked against measurements. In 356 oxide cells both constants were a median 2% above those of a method in VASP, whose static constant erred by about 25% against measured oxides. That one was 1.6 to 1.8 times too high for five of nine films with much La or Zr, and only 0.4 to 0.6 of the four highest measured constants, those of Nb₂O₅, SrTa₂O₆, LaLuO₃ and a bismuth borate.", "electronic_dielectric_constant": 5.3, "static_dielectric_constant": 27.2, "mean_born_charges_e": {"La": 4.25, "N": -3.33, "O": -2.76, "Zr": 4.81}}, "run_times": ["r²SCAN+rVV10 relaxation, perturbation theory with a field and Allen–Feldman sums in our DFT code (100 atoms): 749 s on 16 vCPUs (AMD EPYC)."]}